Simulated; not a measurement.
{"formula": "SrIrSb2", "space_group": "Cmcm", "property": "Mössbauer parameters", "of": {"nucleus": "193Ir"}, "method": {"name": "r²SCAN+rVV10", "program": "dft", "known_error": "These runs use's own PAW data, which differ from the ground state's."}, "notes": ["Spin–orbit coupling is left out, which can move the gradients at and beside Ir and Sb. In our tests it moved some heavy elements' by next to nothing, and Bi's in Bi₂Se₃ by over half."], "structure": {"cell": {"a": 4.665, "b": 18.349, "c": 4.808}, "sites": [["Sr", "4c", 0, 0.1092, 0.25], ["Ir", "4c", 0, 0.3143, 0.25], ["Sb", "4c", 0, 0.4546, 0.25], ["Sb", "4c", 0, 0.7478, 0.25]], "relaxed_in": "r²SCAN+rVV10", "starting_structure": "a calculated one from the Alexandria database"}, "values": {"sites": {"Ir": {"isomer_shift_mm_per_s": -0.1, "quadrupole_splitting_mm_per_s": -1.31, "Vzz_1e21_V_per_m2": -8.44, "asymmetry": 0.17, "Vzz_axis": "along b (towards a neighbouring Sb)"}}}, "ground_state": {"method": "r²SCAN+rVV10", "program": "dft", "energy_above_hull_meV_per_atom": 56, "magnetic_order": "none"}, "notes_on_the_results": {"notes": ["The parameters are for atoms at rest. Velocities are for the γ ray of 73 keV. The splitting has the sign of eQVzz, for the ground level's tabulated quadrupole moment Q of +751 mb (Stone, IAEA, INDC(NDS)-0833, 2021).", "By Löwdin's projections in the DFT code, Ir's d orbitals hold 8.24 electrons, and dxy + dx²−y² − (dxz + dyz)/2 − dz² is −0.14, with z along the axis of Vzz. These counts move charge from anions to cations, so they compare only between sites with like neighbours, and to about 0.03 electron. A positive imbalance makes Vzz more positive, but uneven p orbitals, which aren't counted, often outweigh it.", "The isomer shift is against Ir metal, from the density at the nucleus by a straight line that is fitted to the measured shifts of 7 sites. So few sites make the known error itself unsure, and five of them are complex ions, which we calculated in salts of our own choice."]}, "run_times": {"this_property": ["r²SCAN+rVV10 single point with electric field gradients (8 atoms, 1,944 k-points): 2.3 min on 4 vCPUs (Intel Xeon).", "r²SCAN+rVV10 single point with electric field gradients on a coarser k-mesh as a check (8 atoms, 1,080 k-points): 2.1 min on 4 vCPUs (Intel Xeon).", "r²SCAN+rVV10 single point (8 atoms, 450 k-points): 13 s on 16 vCPUs (AMD EPYC).", "Together these used 21 vCPU-minutes."]}}